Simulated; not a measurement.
{"formula": "C10H22", "space_group": "P-1", "property": "spin–orbit splittings at the band edges", "method": {"name": "r²SCAN with spin–orbit coupling", "program": "dft", "known_error": "In our tests on 11 semiconductors with no atom heavier than tellurium, r²SCAN's split-off energies were typically 5% under the measured ones (in Carrier and Wei, arXiv:cond-mat/0403409), while its gaps are usually too narrow, and its spin splittings have had only one test against measurement (Sakano et al., arXiv:1205.3005)."}, "notes": ["The bands, and so the gap, were made self-consistent with spin–orbit coupling, with no atom moved.", "The crystal has an inversion, which with time reversal keeps every level twofold, so no band's spins are split.", "Coordinates of k are in the reciprocal axes of the conventional cell.", "The remaining notes are on the crystal's structure and ground state.", "In a crystal of molecules, the gap in r²SCAN+rVV10 was typically 35 to 45% narrower than by G₀W₀ in our tests."], "structure": {"cell": {"a": 4.006, "b": 4.512, "c": 13.366, "alpha": 86.04, "beta": 81.06, "gamma": 76.48}, "sites": [["C", "2i", 0.0442, 0.389, 0.0441], ["C", "2i", 0.082, 0.5442, 0.138], ["C", "2i", 0.1738, 0.3219, 0.2257], ["C", "2i", 0.2066, 0.4769, 0.3203], ["C", "2i", 0.3094, 0.2512, 0.4062], ["H", "2i", 0.0409, 0.3653, 0.6544], ["H", "2i", -0.0224, 0.1855, 0.2445], ["H", "2i", 0.1561, 0.743, 0.9366], ["H", "2i", 0.1608, 0.2902, 0.8376], ["H", "2i", 0.1205, 0.1098, 0.4276], ["H", "2i", 0.2808, 0.6779, 0.1185], ["H", "2i", 0.2862, 0.2219, 0.02], ["H", "2i", 0.3276, 0.3661, 0.4737], ["H", "2i", 0.3971, 0.6186, 0.3009], ["H", "2i", 0.4187, 0.1586, 0.2016], ["H", "2i", 0.4388, 0.9024, 0.6163]], "relaxed_in": "r²SCAN+rVV10", "starting_structure": "a measured one from the Crystallography Open Database"}, "values": {"r²SCAN_gap_without_the_coupling_eV": 7.16, "r²SCAN_gap_with_the_coupling_eV": 7.16, "valence_top_at": "zone-boundary point k = (0.5, 0.5, 0)", "conduction_bottom_at": "Γ", "valence_spin_splitting_meV": 0, "valence_spin_splitting_coefficient_α_eV_Å": 0, "conduction_spin_splitting_meV": 0, "conduction_spin_splitting_coefficient_α_eV_Å": 0}, "ground_state": {"method": "r²SCAN+rVV10", "program": "dft", "energy_above_hull_meV_per_atom": 29, "magnetic_order": "none"}, "notes_on_the_results": {"notes": ["Without the coupling, neither edge is a threefold level that lies clear of the other bands, so no split-off energy is given.", "The remaining notes are on the crystal's structure and ground state.", "Its volume ends 9% smaller than in the measured structure from which it began. The calculation leaves out thermal and zero-point expansion."]}, "run_times": {"this_property": ["r²SCAN single point (32 atoms, 40 k-points): 8 s on 4 vCPUs (AMD EPYC).", "r²SCAN single point (32 atoms, 192 k-points): 8 s on 16 vCPUs (AMD EPYC).", "r²SCAN single point with band energies, 3 runs (32 atoms, 40 k-points): from 5 s (bands at 15 k-points) to 7 s (bands at 67 k-points) on 16 vCPUs (AMD EPYC), summing to 19 s.", "r²SCAN+SOC single point with band energies (32 atoms, 40 k-points, with a search for the band edges over many further k-points): 12 s on 16 vCPUs (AMD EPYC).", "Together these used 11 vCPU-minutes."]}}